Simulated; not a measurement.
{"formula": "TaCoNi2", "space_group": "I4/mmm", "property": "magnetic ground state among collinear orders", "method": {"name": "r²SCAN", "program": "dft", "known_error": "On metals of V to Ni other than oxides and halides in our tests, it told rightly whether a magnet has a net moment or is an antiferromagnet in 82 of 96, made strong magnets' net moments 14% too large on average, and gave moments to 13 of 22 that have no magnetic order. Its competing phases and elements may have used any of our builds. Put on one zero, their energies agreed within 0.13 meV per atom in nine of ten, but about one magnetic run in fifty ended in another state."}, "notes": ["The moments are spins alone, and a site's is that within a sphere whose radius is about 0.4 of its atom's shortest bond.", "The values with spin–orbit coupling rest on a further run, with no atom moved and the spins started along c. All the others leave it out.", "r²SCAN puts the magnetic metals Cr, Fe and Co too low in energy beside many of their compounds, so one that has been made can seem unstable, most of all where that element is among its competing phases.", "Plain r²SCAN's moments in the antiferromagnetic metals that we tested were about right where the measured ones are large, but 1 to 2 μB too high where those are about 2 μB or less. Plain r²SCAN also gives moments, small or large, to many metals that have no magnetic order."], "caution": "Some of these results are doubtful; see the notes after them.", "structure": {"cell": {"a": 3.59, "c": 7.489}, "sites": [["Ta", "2a", 0, 0, 0], ["Co", "2b", 0, 0, 0.5], ["Ni", "4d", 0, 0.5, 0.25]], "relaxed_in": "r²SCAN", "starting_structure": "a calculated one from the Alexandria database"}, "values": {"magnetic_order": "antiferromagnetic", "kind_of_order_is_decided_in_this_method": true, "net_moment_μB_per_formula_unit": 0.0, "site_moments_μB": {"Ta": [0.05, -0.05], "Co": [1.28, -1.28], "Ni": [0.22, -0.22, 0.0]}, "with_spin_orbit": {"sizes_of_spin_moments_μB": {"Co": 1.27, "Ni": {"from": 0.0, "to": 0.22}}}, "without_it_on_the_same_k_points": {"sizes_of_spin_moments_μB": {"Co": 1.27, "Ni": {"from": 0.0, "to": 0.22}}}, "list_of_orders": [{"order": "the ground state's order (spins opposed in half of the Co–Co pairs at 3.59 Å, 1/4 at 4.52 Å and none at 7.48 Å)", "energy_meV_per_magnetic_atom": -32}, {"order": "spins opposed in half of the Co–Co pairs at 3.59 Å, half at 4.52 Å and all at 7.48 Å", "energy_meV_per_magnetic_atom": -17.1}, {"order": "parallel spins", "energy_meV_per_magnetic_atom": 0}, {"order": "spins opposed in all of the Co–Co pairs at 3.59 Å, half at 4.52 Å and none at 7.48 Å", "energy_meV_per_magnetic_atom": 22}]}, "ground_state": {"method": "r²SCAN", "program": "dft", "energy_above_hull_meV_per_atom": 39}, "notes_on_the_results": {"notes": ["By their coarse meshes of k-points, the list's energies can be several meV off.", "Another structure of this formula, one from the Materials Project in space group Amm2, lies 26 meV per atom below the crystal.", "Spins are opposed in half of the Co–Co pairs at 3.59 Å and in 1/4 at 4.52 Å. The spins form (110) layers 2.5 Å apart, two up and two down.", "This is the lowest state found from eight collinear starts. The list's distances and energies, per Co, are from rougher runs with fewer k-points, on the structure relaxed from parallel spins. With the two compared states relaxed and with the full k-points, this state lies 35 meV per Co below parallel spins. The list leaves out further states, from +38 up.", "By our own fit to the orders' energies, the couplings compete. So a non-collinear order, which this search leaves out, is likely to be lower.", "In its magnetic order, a distortion shifts atoms by up to 0.03 Å, which is averaged out in the structure that is given."]}}